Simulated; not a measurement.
{"formula": "TlAgThSe3", "space_group": "Cmcm", "property": "relaxed structure and formation energy", "method": {"name": "r²SCAN+rVV10", "program": "our DFT code"}, "notes": ["A learned potential took the relaxation's first steps, and DFT finished it. No distortion of lower symmetry was looked for, except any that an order of spins or orbitals brings, so the crystal may be unstable against one.", "The values with spin–orbit coupling rest on a further run, with no atom moved. All the others leave it out. In our tests on ThN and ThTe, the coupling raised the formation energy by 0.01 eV per atom in our DFT code, but by 0.06 and 0.03 in VASP.", "The hull is built from a list of measured and predicted phases of these elements, in the same method. Most of those were relaxed by a learned potential and then loosely by DFT, which in a few left the potential's cell as it was.", "In our tests the cohesive energies of 22 transition metals missed by 0.4 eV per atom on average, and a compound carries its elements' errors in proportion.", "In our tests the cohesive energies of Th to Cm missed by up to 1 eV per atom.", "Without spin–orbit coupling, which lowers free atoms of Tl, Pb, Bi and Po, the cohesive energy is too high.", "A label such as Se1 counts that element's sites, in the structure's order.", "The formation energy is relative to hcp Tl, fcc Ag, fcc Th and trigonal Se.", "Our list of phases has no other structure of this formula, so none was compared.", "Thorium has no stable isotope, so this crystal is radioactive.", "r²SCAN+rVV10 puts Cu's and Ag's filled d levels too high, so such a compound's gap is typically 0.6 to 1.1 eV too narrow, and can close."], "values": {"formation_energy_eV_per_atom": -1.199, "energy_above_hull_meV_per_atom": 0, "cohesive_energy_eV_per_atom": 4.53, "band_gap_eV": 2.01, "gap_is_direct": false, "least_direct_gap_eV": 2.27, "density_g_per_cm3": 7.78, "volume_Å3_per_atom": 27.79, "magnetic_order": "none", "formation_energy_with_spin_orbit_eV_per_atom": -1.171, "band_gap_with_spin_orbit_eV": 1.91, "least_direct_gap_with_spin_orbit_eV": 2.19, "dimensions_of_bonding": 3, "is_polar": false, "nearest_neighbours_Å": {"Ag–Se": 2.61, "Th–Se": 2.93, "Tl–Se": 3.27}, "neighbours": {"Tl": "8 Se (2 at 3.27, 4 at 3.51 and 2 at 3.61 Å) and 2 Ag at 3.64 Å", "Ag": "4 Se (2 at 2.61 and 2 at 2.69 Å), 4 Th at 3.55 Å and 2 Tl at 3.64 Å [AgSe₄ tetrahedron, angles 106 to 120°]", "Th": "6 Se (4 at 2.93 and 2 at 2.94 Å) and 4 Ag at 3.55 Å [ThSe₆ octahedron, angles 86 to 94°]", "Se1": "2 Ag at 2.69 Å, 2 Th at 2.94 Å and 2 Tl at 3.27 Å", "Se2": "1 Ag at 2.61 Å, 2 Th at 2.93 Å and 3 Tl (2 at 3.51 and 1 at 3.61 Å)"}, "lowest_mixture_of_other_formulas": [{"formula": "Tl2Ag2ThSe4", "space_group": "C2/m", "share_of_atoms": 0.75, "formation_energy_eV_per_atom": -0.906, "structure_is_from": "Alexandria"}, {"formula": "ThSe2", "space_group": "Pnma", "share_of_atoms": 0.25, "formation_energy_eV_per_atom": -2.036, "structure_is_from": "the Materials Project"}], "energy_above_that_mixture_meV_per_atom": -10}, "structure": {"cell": {"a": 4.292, "b": 14.073, "c": 11.041}, "sites": [["Tl", "4c", 0, 0.2525, 0.25], ["Ag", "4c", 0, 0.5437, 0.25], ["Th", "4a", 0, 0, 0], ["Se", "4c", 0, 0.9278, 0.25], ["Se", "8f", 0, 0.3631, 0.5455]], "relaxed_in": "r²SCAN+rVV10", "before_relaxation": {"source": "a calculated one from the Alexandria database", "space_group": "Cmcm", "cell": {"a": 4.324, "b": 14.57, "c": 11.098}, "sites": [["Tl", "4c", 0, 0.2524, 0.25], ["Ag", "4c", 0, 0.5397, 0.25], ["Th", "4a", 0, 0, 0], ["Se", "4c", 0, 0.9278, 0.25], ["Se", "8f", 0, 0.3676, 0.5462]]}}, "notes_on_the_results": {"notes": ["Through its 8 Se, Tl shares faces with 2 Tl, edges with 4 Tl, 3 Ag and 6 Th, and corners with 4 Ag and 4 Th. Through its 4 Se, Ag shares edges with 3 Tl and 4 Th, and corners with 4 Tl and 2 Ag (Ag–Se–Ag 106°). Through its 6 Se, Th shares edges with 6 Tl, 4 Ag and 2 Th, and corners with 4 Tl and 2 Th (Th–Se–Th 140°).", "No moments survive from a start with parallel spins.", "The band gap is indirect, from Γ to the zone-boundary point k = (0, 1, 0). The least direct gap lies at a point near k = (0, 0.6, 0). Here k is in the reciprocal axes of the conventional cell."], "on_the_method": {"known_error": "On compounds with a large volume per atom in our tests, it missed measured formation enthalpies by 0.06 eV per atom and volumes by 1.7% on average. Its competing phases and elements may have used any of our builds. Put on one zero, their energies agreed within 0.13 meV per atom in nine of ten, but about one magnetic run in fifty ended in another state."}}, "run_times": {"relaxation_and_ground_state": ["The learned potential PET-MAD, first guess at the structure, which DFT may not use (12 atoms): 15 s on 4 vCPUs (Intel Xeon).", "Our DFT code, r²SCAN+rVV10 single point, 2 runs (12 atoms, 24 k-points): 9 s and 21 s (spin-polarised) on 4 vCPUs (Intel Xeon).", "Our DFT code, r²SCAN+rVV10 relaxation (12 atoms, 24 k-points, 7 steps): 24 s on 4 vCPUs (Intel Xeon).", "Our DFT code, r²SCAN+rVV10 relaxation (12 atoms, 108 k-points, 2 steps): 7 s on 16 vCPUs (AMD EPYC).", "Our DFT code, r²SCAN+rVV10 single point with band energies (12 atoms, 24 k-points, bands at 53 k-points): 7 s on 16 vCPUs (Intel Xeon).", "Our DFT code, r²SCAN+rVV10 single point with band energies (12 atoms, 24 k-points, bands at 16 k-points): 16 s on 4 vCPUs (Intel Xeon).", "Our DFT code, r²SCAN+rVV10+SOC single point with band energies (12 atoms, 24 k-points, bands at 11 k-points): 21 s on 16 vCPUs (Intel Xeon).", "Together these used 15 vCPU-minutes."]}}